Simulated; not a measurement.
{"formula": "HfTcPtAl", "space_group": "F-43m", "property": "effective masses", "method": {"name": "r²SCAN without spin–orbit coupling or phonons, as the bare bands' conductivity masses, averaged over each edge's carriers at 300 K", "program": "The DFT code and BoltzTraP2 26.3.1"}, "notes": ["The distance to the next band is the least at one k-point, among the states within 0.1 eV of the edge.", "Spin–orbit coupling on its heavy atoms can change the masses markedly.", "Spin–orbit coupling splits a degenerate valence top, and in our tests on nine cubic crystals made the holes' density-of-states mass 1.8 times lighter.", "The remaining notes are on the crystal's structure and ground state.", "The ground state's two gaps alone don't show whether spin–orbit coupling has inverted the bands.", "In an intermetallic compound, boride, carbide or silicide of a transition metal, the gap in r²SCAN can be too wide as well as too narrow."], "caution": "Some of these results are doubtful; see the notes after them.", "structure": {"cell": {"a": 6.316}, "sites": [["Hf", "4a", 0, 0, 0], ["Tc", "4c", 0.25, 0.25, 0.25], ["Pt", "4d", 0.75, 0.75, 0.75], ["Al", "4b", 0.5, 0.5, 0.5]], "relaxed_in": "r²SCAN", "starting_structure": "a calculated one from the Alexandria database"}, "values": {"electron_mass_mₑ": 0.18, "electron_density_of_states_mass_mₑ": 1.2, "effective_density_of_conduction_states_at_300_K_per_cm3": 3.3e+19, "conduction_bottom_at": "Γ", "distance_to_the_next_conduction_band_eV": 0.0, "hole_mass_mₑ": 0.14, "hole_density_of_states_mass_mₑ": 0.46, "effective_density_of_valence_states_at_300_K_per_cm3": 7.8e+18, "valence_top_at": "Γ", "distance_to_the_next_valence_band_eV": 0.0}, "ground_state": {"method": "r²SCAN", "program": "dft", "energy_above_hull_meV_per_atom": 21, "magnetic_order": "none"}, "notes_on_the_results": {"notes": ["Two bands meet at the conduction bottom, to within 5 meV.", "Three bands meet at the valence top, to within 5 meV.", "The gap of these bands, 0.12 eV, is well under HSE06's with spin–orbit coupling, 0.42, so a light band's mass is probably too light."], "on_the_method": {"known_error": "These bands' gap is far from HSE06's, which our tests don't cover, and a light band's mass can then be off by a factor of two or more."}}, "run_times": {"this_property": ["r²SCAN single point with band energies, 7 runs (4 atoms, 7×7×7 k-mesh): from 6 s (bands at 127 k-points) to 19 s (bands at 249 k-points) on 4 vCPUs (Intel Xeon), summing to 71 s.", "BoltzTraP2, band interpolation and Boltzmann transport (4 atoms, 5 bands, 621 irreducible k-points): 37 s on 4 vCPUs (AMD EPYC).", "Together these used 7.2 vCPU-minutes."]}}